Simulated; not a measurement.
{"formula": "Cr(Se2O5)(HSeO3)", "space_group": "Pnma", "property": "lattice thermal conductivity", "of": {"temperature_K": 300}, "method": {"name": "the phonons' Boltzmann equation by relaxation times, with three-phonon and isotope scattering but none by spins, and wave-like tunnelling between branches, on forces from r²SCAN+U", "program": "The DFT code and phono3py 4.13, with our own scripts for the force constants", "known_error": "In our tests near 300 K, some in PBEsol, crystals that were too anharmonic for this method or had imaginary modes came out at 0.3 to 4 times the measured value."}, "notes": ["The crystal is taken as perfectly ordered, and any mixing of its elements on one kind of site, as in a solid solution, would usually lower the conductivity, and greatly if their masses differ widely.", "The forces are those of the antiferromagnetic state that was calculated, at 0 K. Heat that the spins carry is left out, and so is their scattering of phonons. That scattering would lower the lattice's part, above all where the spins are disordered. In our test at 300 K, MnF₂, MnO and MnTe, and NiO and Fe₂O₃ with a U, came out at 0.7 to 1.4 times their measured conductivities, but Cr₂O₃ at 3.4 times.", "Hydrogen's zero-point motion is large, and its effect on the force constants is left out. An element's sites are numbered in the order in which the structure lists them.", "Wavevectors q are in the reciprocal axes of the conventional cell.", "The remaining notes are on the crystal's structure and ground state.", "In our tests on oxides, the gap in r²SCAN with a U missed measured ones by 0.5 eV on average, and was about as often too wide as too narrow.", "r²SCAN+U can choose the wrong magnetic order, or give one to a crystal that really has none."], "caution": "Some of these results are doubtful; see the notes after them.", "values": {"conductivity_W_per_m_K": null}, "structure": {"cell": {"a": 8.852, "b": 11.273, "c": 7.598}, "sites": [["Cr", "4a", 0, 0, 0], ["H", "4c", 0.134, 0.25, 0.4469], ["Se", "4c", 0.4869, 0.25, 0.3046], ["Se", "8d", 0.2206, 0.6074, 0.2931], ["O", "4c", 0.0258, 0.25, 0.4236], ["O", "4c", 0.1852, 0.25, 0.7797], ["O", "8d", 0.0951, 0.1348, 0.1282], ["O", "8d", 0.1176, 0.0308, 0.7836], ["O", "8d", 0.1665, 0.6031, 0.0811]], "relaxed_in": "r²SCAN+U (U = 1 eV on Cr)", "starting_structure": "a calculated one from the Materials Project"}, "ground_state": {"method": "r²SCAN+U", "program": "dft", "energy_above_hull_meV_per_atom": 8, "magnetic_order": "antiferromagnetic"}, "notes_on_the_results": {"notes": ["The conductivity isn't settled, since the fitted force constants give imaginary phonons, among them one of 42i cm⁻¹ at q = (0, 0, 1/3) (in the Brillouin zone of Pnma), with 32% of its kinetic energy on O (16% on O5), 31% on Se (24% on Se2) and 28% on H, so the crystal is probably unstable at 0 K in this method.", "With the imaginary modes simply left out, phono3py gives 1.1 W/(m K) at 300 K, as a mean over directions, with principal values from 0.88 to 1.4. That is by relaxation times and tunnelling, and without four-phonon scattering. It may be far off, and counts as no value. In our test in DFT, five real crystals with modes of up to 110i cm⁻¹ came out at 0.3 to 1.9 times their measured conductivities.", "Its harmonic spectrum, by frozen waves, leaves it unsettled whether any mode is imaginary. The lowest came out at 13i cm⁻¹ at q = (1/3, 0, 1/3).", "The remaining notes are on the crystal's structure and ground state.", "The crystal lies 8 meV per atom above another structure of this formula, one from the Materials Project in space group P2_1/c."]}, "run_times": {"this_property": ["Drawing of randomly displaced supercells: 5 s on 4 vCPUs (Intel Xeon).", "r²SCAN+U single point, 40 runs (spin-polarised): from 31 s (156 atoms, 2 k-points) to 6.2 min (260 atoms, 4 k-points) on 16 vCPUs, summing to 68 min.", "PBEsol+U single point, 2 runs (52 atoms, spin-polarised): 21 s (18 k-points) and 30 s (72 k-points) on 16 vCPUs.", "PBEsol+U relaxation (52 atoms, 18 k-points, spin-polarised, 9 steps): 63 s on 16 vCPUs (Intel Xeon).", "PBEsol+U single point with band energies, 2 runs (52 atoms, 72 k-points, spin-polarised): 74 s (bands at 20 k-points) and 2.6 min (bands at 59 k-points) on 16 vCPUs (Intel Xeon).", "PBEsol+U DFPT permittivity and Born charges with their ground state (52 atoms, 24 k-points, further k-points of its own for the field's response, spin-polarised): 5.9 min on 16 vCPUs (Intel Xeon).", "phono3py, harmonic phonons, after a fit of force constants to given forces (52 atoms, 75 q-points): 4.8 min on 16 vCPUs (AMD EPYC).", "phono3py, phonon Boltzmann transport by relaxation times with three-phonon scattering, after a fit of force constants to given forces (52 atoms, 75 q-points): 8.0 min on 16 vCPUs (AMD EPYC).", "Together these used 25 vCPU-hours."]}}